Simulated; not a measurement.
{"formula": "Mg3V2Si4O14", "space_group": "C2/c", "property": "Bader charges", "method": {"name": "r²SCAN+U (U = 1 eV on V), with Bader's analysis of the density", "program": "our DFT code", "known_error": "In our tests on over 100 crystals, our DFT code's and VASP's mean charges of an element differed by 0.01 e in the median, and by about 0.3 e at most, in perchlorates, where our DFT code's match a calculation with all the electrons."}, "notes": ["Sites are numbered by element in the order of the structure's list, and are given only where an element's atoms differ by 0.05 e or more.", "A Bader charge is not an oxidation state: in a salt it's usually smaller, and in an alloy it also counts how the atoms share the space.", "Our own script averages the atoms' charges, and gives any maximum of the density on a bond between two like atoms of a non-metal or metalloid to those atoms.", "The remaining notes are on the crystal's structure and ground state.", "In our tests on oxides, the gap in r²SCAN with a U missed measured ones by 0.5 eV on average, and was about as often too wide as too narrow.", "r²SCAN+U can choose the wrong magnetic order, or give one to a crystal that really has none."], "caution": "The crystal's structure or ground state is in some doubt; see the notes after the results.", "values": {"mean_charges_e": {"Mg": 1.78, "V": 1.94, "Si": 3.33, "O": -1.61}, "charges_of_unlike_sites_e": {"O1": -1.62, "O2": -1.66, "O3": -1.32, "O4": -1.57, "O5": -1.7, "O6": -1.69, "O7": -1.7}, "mean_basin_volumes_Å3": {"Mg": 5.6, "V": 8.1, "Si": 2.7, "O": 15.2}}, "structure": {"cell": {"a": 16.632, "b": 7.571, "c": 9.795, "beta": 123.67}, "sites": [["Mg", "4e", 0, 0.3937, 0.25], ["Mg", "8f", 0.1737, 0.0975, 0.3967], ["V", "4a", 0, 0, 0], ["V", "4e", 0, 0.8055, 0.25], ["Si", "8f", 0.1194, 0.3584, 0.1016], ["Si", "8f", 0.1824, 0.2802, 0.7073], ["O", "8f", 0.0483, 0.412, 0.9125], ["O", "8f", 0.0703, 0.2268, 0.1709], ["O", "8f", 0.0804, 0.0362, 0.9206], ["O", "8f", 0.1022, 0.1434, 0.6894], ["O", "8f", 0.1549, 0.4781, 0.7338], ["O", "8f", 0.1996, 0.2892, 0.5611], ["O", "8f", 0.2179, 0.2812, 0.1248]], "relaxed_in": "r²SCAN+U (U = 1 eV on V)", "starting_structure": "a calculated one from the Materials Project"}, "ground_state": {"method": "r²SCAN+U", "program": "our DFT code", "energy_above_hull_meV_per_atom": 92, "magnetic_order": "ferromagnetic", "kind_of_order_is_decided_in_this_method": false}, "notes_on_the_results": {"notes": ["The remaining notes are on the crystal's structure and ground state.", "The magnetic order is undecided, since the lowest states are too close to rank with confidence."]}, "run_times": {"this_property": ["Our DFT code, r²SCAN+U single point with Bader charges (46 atoms, 128 k-points, spin-polarised): 91 s on 16 vCPUs (AMD EPYC)."]}}